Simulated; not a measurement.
{"formula": "Sn2Te3", "space_group": "Pnma", "property": "relaxed structure and formation energy", "method": {"name": "r²SCAN+rVV10", "program": "dft", "known_error": "On compounds with a large volume per atom in our tests, it missed measured formation enthalpies by 0.06 eV per atom and volumes by 1.7% on average. Its competing phases and elements may have used one too. Put on one zero, their energies agreed within 0.13 meV per atom in nine of ten, but about one magnetic run in fifty ended in another state."}, "notes": ["A learned potential took the relaxation's first steps, and DFT finished it. No distortion of lower symmetry was looked for, except any that an order of spins or orbitals brings, so the crystal may be unstable against one.", "The values with spin–orbit coupling rest on a further run, with no atom moved. All the others leave it out.", "The hull is built from a list of measured and predicted phases of these elements, in the same method. Most of those were relaxed by a learned potential and then loosely by DFT, which in a few left the potential's cell as it was.", "The states at the Fermi level are averaged over about 0.1 eV.", "A label such as Sn1 counts that element's sites, in the structure's order.", "The formation energy is relative to grey Sn and trigonal Te."], "caution": "Some of these results are doubtful; see the notes after them.", "structure": {"cell": {"a": 9.668, "b": 4.292, "c": 16.143}, "sites": [["Sn", "4c", 0.0138, 0.25, 0.2051], ["Sn", "4c", 0.3013, 0.25, 0.9322], ["Te", "4c", 0.0024, 0.25, 0.3926], ["Te", "4c", 0.1919, 0.25, 0.7658], ["Te", "4c", 0.3897, 0.25, 0.5045]], "relaxed_in": "r²SCAN+rVV10", "before_relaxation": {"source": "a guess, made by putting other elements into another crystal's structure, and relaxing or resizing it with learned potentials", "space_group": "Pnma", "cell": {"a": 9.917, "b": 4.3, "c": 16.462}, "sites": [["Sn", "4c", 0.005, 0.25, 0.2122], ["Sn", "4c", 0.2995, 0.25, 0.927], ["Te", "4c", 0.005, 0.25, 0.3945], ["Te", "4c", 0.1969, 0.25, 0.7622], ["Te", "4c", 0.3968, 0.25, 0.501]]}}, "values": {"formation_energy_eV_per_atom": -0.192, "energy_above_hull_meV_per_atom": 42, "cohesive_energy_eV_per_atom": 3.08, "band_gap_eV": 0.0, "states_at_fermi_level_per_eV_per_atom": 0.1, "unenhanced_sommerfeld_coefficient_mJ_per_K2_per_mol_of_atoms": 0.24, "density_g_per_cm3": 6.15, "volume_Å3_per_atom": 33.5, "magnetic_order": "none", "formation_energy_with_spin_orbit_eV_per_atom": -0.187, "band_gap_with_spin_orbit_eV": 0.0, "states_at_fermi_level_with_spin_orbit_per_eV_per_atom": 0.1, "dimensions_of_bonding": 3, "is_polar": false, "nearest_neighbours_Å": {"Sn–Te": 2.89, "Te–Te": 3.03}, "neighbours": {"Sn1": "6 Te (3 at 2.96 to 3.03 and 3 at 3.59 to 3.70 Å) [2 more Te at 4.00 Å]", "Sn2": "6 Te (5 at 2.89 to 3.06 and 1 at 3.43 Å) [1 more Te at 4.11 Å]", "Te1": "4 Sn (2 at 2.94, 1 at 3.03 and 1 at 3.43 Å)", "Te2": "3 Sn (1 at 2.89 and 2 at 2.96 Å)", "Te3": "2 Te at 3.03 Å and 3 Sn (2 at 3.06 and 1 at 3.59 Å)"}, "lowest_mixture_of_other_formulas": [{"formula": "Sn3Te4", "space_group": "R-3m", "share_of_atoms": 0.933, "formation_energy_eV_per_atom": -0.252, "structure_is_from": "Alexandria"}, {"formula": "Te", "share_of_atoms": 0.067}], "energy_above_that_mixture_meV_per_atom": 42}, "notes_on_the_results": {"notes": ["Through its 6 Te, Sn1 shares edges with 8 Sn, and corners with 5 Sn (Sn–Te–Sn 148 to 168°). Through its 6 Te, Sn2 shares edges with 8 Sn, and a corner with 1 Sn (Sn–Te–Sn 148°).", "Another structure of this formula, one from Alexandria in space group R-3m, lies 42 meV per atom below the crystal. That structure has a formation energy of −0.234 eV per atom and 31.6 Å³ per atom, and is listed with 5 atoms in its primitive cell. On its own mesh of k-points, that structure's gap is zero in r²SCAN+rVV10.", "No moments survive from a start with parallel spins.", "It has no gap, as the valence and conduction bands overlap, by at least 0.21 eV.", "With spin–orbit coupling it has no gap, as the valence and conduction bands overlap by at least 0.16 eV. Without it there is none, as they overlap by at least 0.21 eV. The two overlaps come from different k-points, so a change in them needn't all be the coupling's."]}, "run_times": {"relaxation_and_ground_state": ["The learned potential PET-MAD, first guess at the structure, which DFT may not use (20 atoms): 12 s on 4 vCPUs (Intel Xeon).", "r²SCAN+rVV10 single point (20 atoms, 16 k-points, spin-polarised): 45 s on 4 vCPUs (AMD EPYC).", "r²SCAN+rVV10 single point, 3 runs (20 atoms): from 9 s (60 k-points, light settings) to 18 s (162 k-points) on 16 vCPUs (AMD EPYC), summing to 44 s.", "r²SCAN+rVV10 relaxation (20 atoms, 60 k-points, 12 steps): 52 s on 16 vCPUs (AMD EPYC).", "r²SCAN+rVV10 single point with band energies, 3 runs (20 atoms, 72 k-points): from 18 s (bands at 14 k-points) to 36 s (bands at 96 k-points) on 16 vCPUs (AMD EPYC), summing to 78 s.", "r²SCAN+rVV10 single point with density of states (20 atoms, 32 k-points, 256-point k-mesh for the density of states): 44 s on 16 vCPUs (AMD EPYC).", "r²SCAN+rVV10+SOC single point with density of states (20 atoms, 32 k-points, 256-point k-mesh for the density of states): 17 min on 16 vCPUs (AMD EPYC).", "r²SCAN+rVV10+SOC single point with band energies (20 atoms, 32 k-points, bands at 13 k-points): 44 s on 16 vCPUs (AMD EPYC).", "Together these used 5.9 vCPU-hours."]}}